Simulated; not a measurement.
{"formula": "Sr2TiO4", "space_group": "I4/mmm", "property": "the gap and the moments in HISS, a hybrid with two range separations", "method": {"name": "a middle-range hybrid, starting from the crystal as relaxed in r²SCAN", "program": "dft", "run_in": "HISS", "in_general": "HISS has exact exchange only at middle range (Lucero et al., 2012). Spin–orbit coupling and zero-point motion are left out. Allowing for those, in our tests it usually beat HSE06 in main-group semiconductors above 1.5 eV (tetrahedral ones mostly within 0.3), copper and silver halides, and wide-gap ionic crystals, though there it stays too narrow. Narrower gaps were too wide, and transition-metal oxides' by up to 3 eV. The DFT code gives the levels and the moments, and our own scripts find the band edges among them.", "caveats": ["The authors of HISS fitted its three parameters partly to the band gaps of a small set of solids, and this crystal may have been among them."]}, "notes": ["The DFT code calculated the crystal as relaxed in r²SCAN, with no atom moved, in HISS, which has exact exchange only at middle range, on PBE: at most 36%, where two electrons are 0.8 Å apart, and none where they meet or are far apart."], "values": {"band_gap_by_HISS_in_eV": 4.26, "excess_of_the_least_direct_gap_over_the_band_gap_by_HISS_in_eV": 0.19}, "structure": {"cell": {"a": 3.889, "c": 12.586}, "sites": [["Sr", "4e", 0, 0, 0.3547], ["Ti", "2a", 0, 0, 0], ["O", "4c", 0, 0.5, 0], ["O", "4e", 0, 0, 0.1578]], "relaxed_in": "r²SCAN", "starting_structure": "a measured one from the Crystallography Open Database"}, "notes_on_the_results": {"notes": ["Band gap (HISS): 4.26 eV, indirect, from the zone-boundary point k = (0.5, 0.5, 0) to Γ. The least direct gap is 4.45 eV, at Γ. r²SCAN's own gap is 2.43 eV, and its least direct gap is 2.59 eV. Here k is in the reciprocal axes of the conventional cell."]}, "run_times": {"this_calculation": ["HISS single point with band energies (7 atoms, 147 k-points, bands at 7 k-points): 84 s on 16 vCPUs (Intel Xeon)."]}}